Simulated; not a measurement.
{"material": "Mo₃S₄ on InAs(001)", "family": "metallic compounds on III–V and II–VI semiconductors", "design": {"semiconductor": "InAs", "face": "(001)", "contact": "Mo3S4"}, "name": "Mo₃S₄ on InAs(001)", "semiconductor": "InAs", "semiconductor_face": "(001)", "contact": "Mo3S4", "contact_structure": "relaxed from COD 1539033", "contact_space_group": "R-3", "spin": "none, so any magnetic order is left out", "terminating_element": null, "segregated_element": null, "method": "Periodic cells of alternating semiconductor and contact, each with two interfaces and its own orientation of the contact, which takes the strain. The learned potential PET-MAD chose each cell's endings and arrangement. Our DFT code then relaxed all but the semiconductor's middle in r²SCAN (PAW, 480 eV). A barrier joins r²SCAN's Fermi level to the bulk's HSE06 band edges through the electrostatic potential in that middle, with spin–orbit coupling in the valence edge. It and the interface energy are means of the cell's two interfaces. The interface energy is against the bulk semiconductor and the strained contact, whose strain energy is the learned potential's, at the chemical potentials given, which are in the middle of any range that is left free, and against the pure element for any added atoms. That with no reservoir has each cell at the potentials that favour it least, of those that the two crystals allow. A relaxation has settled once its forces are under 0.12 eV/Å and the next step promises under 0.03 eV, or once they are under 0.35 eV/Å and two steps have gained under 0.03 eV.", "check_against_measurements": {"summary": "This method failed its comparison with measurements on such contacts. Against 47 published barriers of cleanly laid contacts on III–V crystals, nearly all pure metals and two on an antimony-covered face, it was 0.30 eV off (root mean square), and 0.19 eV too low on average. The difference between two contacts on one crystal was 0.22 eV off, which is worse than the 0.17 eV of predicting none, though the difference between two semiconductors under one metal did beat that. These compounds, the ordered alloys and interface energies are unchecked. So these values are this method's, and aren't known to be a real contact's.", "properties": {}}, "notes": ["with one cell, the barrier is that of the arrangement found, and another search could give a different one", "arsenic's chemical potential is against its layers as r²SCAN relaxed them, which lie much further apart than in grey arsenic", "every interface is clean and at 0 K; the search lets the outer 3 to 4 Å of each crystal mix, which for a reactive metal can take up most or all of the contact, as that may be only 11 Å thick", "the search is short and can miss the lowest arrangement, and the barriers have no image lowering or band bending", "the k-mesh is shifted to leave out the zone's centre, so states at a band's very edge aren't sampled; a negative barrier means that the Fermi level lies in the band, and its size is rough", "VASP supplied the band edges' small steps from the k-mesh to the true extrema, and the spin–orbit shift"], "caution": "Some of these results are doubtful; see the notes after them.", "electron_barrier_eV": -0.54, "hole_barrier_eV": 0.79, "hse06_band_gap_eV": 0.25, "interface_energy_J_per_m2": 0.5, "interface_energy_with_no_reservoir_J_per_m2": 0.89, "values_are": "means over the cells", "cells_without_a_result": 0, "barrier_standard_error_eV": 0.28, "barrier_standard_error_is": "from the difference between a cell's two interfaces", "chemical_potentials_against_the_elements_eV": {"In": -0.39, "As": -0.39, "Mo": -0.92, "S": -0.69}, "cells": [{"contact_face": "(10-11)", "contact_strains_percent": [-4.5, -6.6], "area_angstrom2": 37.3, "formula": "As16In19Mo12S17", "electron_barrier_eV": -0.54, "hole_barrier_eV": 0.79, "interface_energy_J_per_m2": 0.5, "rough_electron_barriers_at_the_semiconductors_upper_and_lower_faces_from_the_field_in_its_middle_eV": [-0.25, -0.82], "k_mesh": [4, 4, 1], "largest_force_eV_per_angstrom": 0.118, "relaxation_settled": true, "thickest_mixed_layer_angstrom": 1.1, "contact_atoms": 29, "contact_atoms_over_3.6_angstrom_from_the_semiconductors": 20, "structure_from_the_learned_potential": {"lattice_angstrom": [[4.319, 4.319, 0.0], [-4.319, 4.319, 0.0], [0.105, -2.181, 40.659]], "species": ["S", "Mo", "Mo", "Mo", "Mo", "S", "S", "S", "Mo", "S", "In", "S", "In", "In", "As", "As", "In", "In", "As", "As", "In", "In", "As", "As", "In", "In", "As", "As", "In", "In", "As", "As", "In", "In", "As", "As", "In", "In", "As", "As", "In", "In", "As", "As", "In", "In", "S", "Mo", "S", "S", "S", "Mo", "Mo", "Mo", "Mo", "S", "S", "S", "Mo", "S", "S", "Mo", "S", "S"], "cartesian_positions_angstrom": [[0.596, 1.614, -17.755], [0.45, 5.487, -17.508], [-0.161, 8.058, -17.262], [-1.847, 4.836, -16.57], [1.85, 3.049, -16.338], [1.727, 6.928, -16.066], [0.059, 4.228, -15.235], [3.324, 4.512, -15.143], [-0.367, 6.548, -15.032], [-2.551, 5.825, -14.261], [-0.643, 2.267, -13.696], [0.184, 6.982, -12.629], [-1.917, 6.354, -11.514], [-2.071, 2.104, -11.337], [2.081, 4.207, -9.978], [-2.142, 4.295, -9.905], [4.263, 4.317, -8.438], [-0.01, 4.323, -8.339], [-0.007, 2.134, -6.893], [0.007, 6.501, -6.888], [-2.16, 2.16, -5.344], [2.16, 2.16, -5.344], [-2.16, 4.319, -3.818], [2.16, 4.319, -3.818], [4.319, 4.319, -2.29], [0.0, 4.319, -2.29], [0.0, 2.16, -0.764], [0.0, 6.478, -0.764], [-2.16, 2.16, 0.764], [2.16, 2.16, 0.764], [-2.16, 4.319, 2.29], [2.16, 4.319, 2.29], [4.319, 4.319, 3.818], [0.0, 4.319, 3.818], [0.0, 2.16, 5.344], [0.0, 6.478, 5.344], [2.156, 6.519, 6.867], [-2.158, 6.446, 6.866], [2.139, 4.323, 8.335], [-2.134, 4.322, 8.453], [4.256, 4.351, 9.866], [0.081, 4.32, 9.961], [-0.032, 6.538, 11.423], [-0.064, 2.135, 11.488], [-2.178, 5.796, 12.796], [-2.227, 2.664, 12.991], [0.817, 5.096, 14.585], [-1.414, 4.402, 15.243], [-0.758, 2.071, 15.316], [-1.818, 6.758, 15.452], [-3.493, 4.016, 16.278], [0.715, 3.577, 16.516], [0.097, 6.12, 16.729], [-1.605, 2.876, 17.441], [-2.207, 5.479, 17.667], [1.945, 5.018, 17.946], [0.35, 2.356, 18.698], [-0.713, 6.942, 18.906], [-0.127, 4.654, 19.058], [-2.388, 3.889, 19.518], [0.726, 4.883, 21.333], [-1.552, 4.114, 21.798], [-0.936, 1.831, 21.945], [-2.006, 6.409, 22.161]]}, "structure_relaxed_in_r2scan": {"lattice_angstrom": [[4.319, 4.319, 0.0], [-4.319, 4.319, 0.0], [0.189, -2.195, 40.628]], "species": ["S", "Mo", "Mo", "Mo", "Mo", "S", "S", "S", "Mo", "S", "In", "S", "In", "In", "As", "As", "In", "In", "As", "As", "In", "In", "As", "As", "In", "In", "As", "As", "In", "In", "As", "As", "In", "In", "As", "As", "In", "In", "As", "As", "In", "In", "As", "As", "In", "In", "S", "Mo", "S", "S", "S", "Mo", "Mo", "Mo", "Mo", "S", "S", "S", "Mo", "S", "S", "Mo", "S", "S"], "cartesian_positions_angstrom": [[0.567, 1.696, -17.734], [0.406, 5.528, -17.473], [-0.14, 8.094, -17.246], [-1.878, 4.89, -16.547], [1.857, 3.114, -16.325], [1.754, 6.957, -16.078], [0.034, 4.257, -15.211], [3.354, 4.539, -15.125], [-0.349, 6.58, -15.042], [-2.525, 5.858, -14.223], [-0.652, 2.306, -13.703], [0.219, 7.0, -12.607], [-1.869, 6.296, -11.538], [-2.045, 2.08, -11.324], [2.095, 4.17, -9.978], [-2.141, 4.268, -9.875], [4.266, 4.303, -8.436], [0.008, 4.32, -8.35], [-0.008, 2.132, -6.88], [0.007, 6.491, -6.872], [-2.16, 2.16, -5.344], [2.16, 2.16, -5.344], [-2.16, 4.319, -3.818], [2.16, 4.319, -3.818], [4.319, 4.319, -2.29], [0.0, 4.319, -2.29], [0.0, 2.16, -0.764], [0.0, 6.478, -0.764], [-2.16, 2.16, 0.764], [2.16, 2.16, 0.764], [-2.16, 4.319, 2.29], [2.16, 4.319, 2.29], [4.319, 4.319, 3.818], [0.0, 4.319, 3.818], [0.0, 2.16, 5.344], [0.0, 6.478, 5.344], [2.154, 6.522, 6.876], [-2.158, 6.46, 6.878], [2.124, 4.335, 8.34], [-2.152, 4.333, 8.445], [4.242, 4.377, 9.879], [0.055, 4.334, 9.975], [-0.069, 6.56, 11.415], [-0.08, 2.155, 11.499], [-2.209, 5.763, 12.789], [-2.279, 2.645, 13.001], [0.821, 5.028, 14.537], [-1.41, 4.389, 15.153], [-0.773, 2.051, 15.296], [-1.769, 6.744, 15.441], [-3.464, 3.971, 16.208], [0.7, 3.542, 16.502], [0.149, 6.049, 16.696], [-1.608, 2.865, 17.4], [-2.165, 5.438, 17.591], [1.999, 4.956, 17.948], [0.383, 2.299, 18.685], [-0.645, 6.873, 18.851], [-0.108, 4.596, 19.019], [-2.335, 3.869, 19.497], [0.773, 4.888, 21.31], [-1.494, 4.176, 21.797], [-0.916, 1.891, 21.928], [-1.93, 6.474, 22.132]]}}], "notes_on_the_results": {"notes": ["at electron barriers under 0.11 eV the Fermi level is inside r²SCAN's own conduction band, whose electrons may hold the barrier up", "the search could add or remove atoms at the chemical potentials given, as if from a reservoir, and the interface energy includes what that gained; had the two crystals been their only source, with pure elements left over, the same cells would give 0.89 J/m², or less if those elements reacted in turn"]}, "run_times": ["structure search with the learned potential PET-MAD (64 atoms): 379 s on 16 vCPUs (AMD EPYC).", "r²SCAN relaxation in our DFT code (64 atoms): 145 s on 16 vCPUs (Intel Xeon).", "r²SCAN single point in our DFT code (64 atoms): 97 s on 16 vCPUs (AMD EPYC)."]}